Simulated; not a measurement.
{"formula": "ZnSnN2", "space_group": "I-42d", "property": "point defect", "of": {"defect": "N on Zn's site"}, "method": {"name": "HSE06 supercell at one k-point, with the atoms held where r²SCAN left them after a search in PBEsol, and corrected for its size", "program": "VASP 6.6.1, with our DFT code for the band gap and the permittivities, and pydefect 0.10.1 for the correction", "known_error": "This sort of defect wasn't checked systematically, but donors' levels deeper than 0.1 eV were 0.3 eV from measured ones on average, and anion vacancies' 0.5 eV."}, "notes": ["Charges from +3 to −1 were calculated, in a supercell of 64 atoms whose images lie 9.5 Å apart. There, at one mean-value k-point, away from Γ, VASP relaxed 15 defect structures with PBEsol, and then, with r²SCAN, the best at each charge that the defect held. A relaxation stops, often at its first step in the second functional, once it is predicted to gain under 4 meV more in the first or 8 meV in the second, and that gain is counted. One that runs out of steps may have up to 50 meV left. The size correction (after Kumagai and Oba) uses a static permittivity of 12.5 to 12.8 by axis, from our DFT code's perturbation theory with r²SCAN. That functional gives this crystal a direct gap of only 0.39 eV, so the permittivity is a rough one, from a coarse k-mesh that avoids the points of high symmetry.", "Only the nearest neighbours are listed, so longer bonds may be left out."], "caution": "Some of these results are doubtful; see the notes after them.", "structure": {"cell": {"a": 4.745, "c": 9.575}, "sites": [["Zn", "4a", 0, 0, 0], ["Sn", "4b", 0, 0, 0.5], ["N", "8d", 0.2468, 0.25, 0.125]], "relaxed_in": "r²SCAN", "starting_structure": "a calculated one from the Open Quantum Materials Database"}, "values": {"host_band_gap_eV": 1.17, "stable_charges": null, "transition_levels": [{"charges": "+3/+2", "above_valence_band_eV": null, "below_conduction_band_eV": null}, {"charges": "+2/+1", "above_valence_band_eV": null, "below_conduction_band_eV": null}, {"charges": "+1/-1", "above_valence_band_eV": null, "below_conduction_band_eV": null}]}, "ground_state": {"method": "r²SCAN", "program": "our DFT code", "energy_above_hull_meV_per_atom": 8, "magnetic_order": "none"}, "notes_on_the_results": {"notes": ["VASP then ran HSE06 on five of the defect's structures and on the perfect cell, with the atoms held. Those are the states that were stable in r²SCAN or might become so, and the hybrid hasn't tested any other charge. The valence-band top is the perfect cell's highest level, moved by r²SCAN's step from its k-point to the true top, and the gap of 1.2 eV is HSE06's by our DFT code. These values leave out spin–orbit coupling, which hardly changes the ground state's gap.", "The study in r²SCAN has these doubts. A separate search, for the crystal's doping limits, found this defect lower, with a formation energy at the valence-band top of 5.15 eV at a charge of +1. So which charges are stable isn't settled, nor is any level or energy that this undercuts. The hybrid ran only on its structures, so a level beside a charge of +3, +1 and −1 isn't settled here either.", "As the Fermi level rises through the gap, the defect's charge seems to go from +3 to +2, then +1, then −1. (+3/+2) isn't settled, and came out 0.56 eV above the valence-band top and 0.61 eV below the conduction-band bottom. (+2/+1) isn't settled, and came out 0.82 eV above the valence-band top and 0.36 eV below the conduction-band bottom. (+1/−1) isn't settled, and came out 0.94 eV above the valence-band top and 0.24 eV below the conduction-band bottom. It takes more than one electron at once (negative U), and there the charge 0 lies 0.23 eV higher by a hydrogen-like estimate.", "Counting from the valence-band top, the study from r²SCAN's energies, in the same gap, has (+3/+1) at 0.63 eV; (+1/−1) at 1.00 eV. Not all of that study's levels are settled.", "At a charge of +3, it has 3 N at 1.37 Å, where Zn had 4 N at 2.05 Å (of which 1 N is now 2.81 Å away), and lies 0.6 Å off the site. At a charge of +2, with one unpaired electron and 51% of the atoms' spin on one N, it has 3 N at 1.43 to 1.46 Å, where Zn had 4 N at 2.05 Å (of which 1 N is now 2.71 Å away), and lies 0.5 Å off the site. At a charge of +1, it has 2 N at 1.39 Å, where Zn had 4 N at 2.05 Å (of which 2 N are now 2.56 Å away), and lies 0.5 Å off the site. At a charge of −1, it has 1 N at 1.15 Å, where Zn had 4 N at 2.05 Å (of which 3 N are now 2.30 to 2.64 Å away), and lies 0.4 Å off the site, and one N atom has moved 1.0 Å off its site.", "At a charge of −1, HSE06 leaves a force of 2.2 eV/Å, net of any in the perfect cell, on an atom, so that state might gain up to some tenths of an eV by relaxing.", "The remaining notes are on the crystal's structure and ground state.", "The crystal lies 8 meV per atom above another structure of this formula, one from the Materials Project in space group Pna2_1.", "In r²SCAN, a gap as narrow as this crystal's is often half the real one, or less."]}, "run_times": {"this_property": ["Our DFT code, r²SCAN single point (8 atoms, 75 k-points): 5 s on 4 vCPUs (AMD EPYC).", "Our DFT code, HSE06 single point (8 atoms, 147 k-points): 7.5 min on 16 vCPUs (AMD EPYC).", "Our DFT code, r²SCAN single point with band energies (8 atoms, 6×6×6 k-mesh, bands at 4 k-points): 9 s on 4 vCPUs (AMD EPYC).", "Our DFT code, r²SCAN DFPT permittivity and Born charges with their ground state (8 atoms, 75 k-points): 3.1 min on 4 vCPUs (AMD EPYC).", "Our DFT code, r²SCAN DFPT Γ-point phonons with their ground state (8 atoms, 75 k-points): 10 min on 4 vCPUs (AMD EPYC).", "pydefect, finite-size charge corrections, 20 runs: 2 to 3 s each on 4 vCPUs, summing to 47 s.", "Its runs, timed or not, include those on the perfect crystal, and the semilocal search for the defect's structures."]}}